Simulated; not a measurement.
{"pair": "Be–Ga", "atomic_numbers": [4, 31], "series": ["Short-range repulsion between Be and another atom", "Short-range repulsion between Ga and another atom"], "about": "The energy of two neutral atoms as they're pushed together, over that of the separate atoms in the same method. It sets how an ion scatters and slows in plasma etching, sputtering and implantation. Each value is that of the lowest electronic state found with the nuclei at rest. A real collision can be too fast to stay in that state, and can eject electrons, and in a solid the neighbours change the last few eV.", "method": "All-electron calculations in PySCF, spin-unrestricted, with scalar relativity (spin-free X2C), Gaussian nuclei, density fitting and no spin–orbit coupling. The basis is Dyall's uncontracted all-electron triple-zeta one, to which we added even-tempered diffuse functions, and d and f functions in its gaps. It has no counterpoise correction. Of the functionals, r²SCAN is the main one, and only ωB97M-V has a term for dispersion.", "search": "At each distance r²SCAN searched the spins and the numbers of filled σ, π, δ and φ orbitals, in the like double-zeta basis, with real orbitals and the symmetry C2v. It moved one electron at a time, tried the neighbouring distances' configurations and orbitals, and tried opposite spins on the two atoms. The other methods ranked up to twelve of its configurations within 2 eV of its lowest, in that basis. Its own lowest few and each of theirs were then run in the triple-zeta basis, where each method gives its lowest. They all start from r²SCAN's orbitals, so they can miss a state that it puts higher or lacks, as where Hartree–Fock would part the two spins further, or slide into another of the same symmetry. No solution's stability was tested, so one may be a saddle point, and too high. For each free atom, up to eight within 2 eV were run in every method. A d-block atom was also run from every high-spin filling of its s and d orbitals, and of their hybrids. Under about 100 eV, Hartree–Fock then made a like search of its own for the pair, and gives the lower of its two results. MP2 and CCSD(T) weren't run on that search's states.", "correlated_methods": "CCSD(T) is unrestricted MP2 in the triple-zeta basis, plus the difference between CCSD(T) and MP2 in the double-zeta one, without its highest empty orbitals. For the pair it's the lowest over the configurations that are lowest in r²SCAN, ωB97M-V or MP2. A run with an amplitude over 0.6 has broken down, and isn't counted, for the pair or for an atom. CCSD(T) also needs the same Hartree–Fock determinant in both bases. So under 100 eV it isn't given where a jump in the difference between their MP2 correlation energies suggests otherwise, as at about 0.2% of points. MP2 and CCSD(T) correlate all 35 electrons.", "formulas": "ZBL, Kr–C and Molière aren't calculations of this pair. They're the general screened Coulomb formulas that simulators of sputtering and implantation use, with the last two on Firsov's screening length, as in SDTrimSP's manual (Mutzke et al., report IPP 2019-02).", "numerical_checks": "A sample of 89 pairs was searched again, about twice as widely. Atoms with open d shells are the hardest to search, and there is one such atom in 39 of those pairs, and two in 14. Of the sample's 1845 distances, the second search was over 0.05 eV lower at 5 (at worst by 0.08 eV, for Mg–La at 2.2 Å, or 4% of its energy of 2.11 eV), and the first at 4 (at worst by 0.12 eV, for Br–Zr at 2 Å, or 7.1% of its energy of -1.67 eV). At 24 test geometries of 12 pairs, a much finer grid, exact integrals on the same density, and dropping fewer nearly dependent functions each moved r²SCAN's repulsion by at most 0.004 eV, and at most 0.7%.", "lab_check": "This sort of pair hasn't been checked against measurements, which we have only for pairs of noble gases. Pairs of noble gases missed our check against 26 curves of 14 pairs, which were fitted to the scattering of fast beams between 1954 and 1974, and mostly come from one review (Leonas, Sov. Phys. Usp. 15, 266 (1973)). At the middles of those curves, from 0.4 to 78 eV, r²SCAN's closest approach is off by a mean 5.4% (the mark was 5%, the signed mean is +3.7% and the worst 13%), CCSD(T)'s by 5.4% and the ZBL formula's by 9.7%. In its changes between pairs, of a mean 0.61 Å, r²SCAN is off by 21% (the mark was a third), with the right sign in 219 of the 222 over 0.1 Å.", "free_atoms_in_r²SCAN": {"Be": {"spin": 0, "highest_filled_level_eV": -5.75}, "Ga": {"spin": 1, "highest_filled_level_eV": -3.18}}, "energies_eV": [{"distance_Å": 0.1, "r²SCAN": 8753.8, "LDA": 8750.6, "PBE0": 8753.5, "ωB97M-V": 8755.0, "Hartree–Fock": 8755.1, "MP2": 8754.1, "CCSD(T)": 8753.8, "ZBL": 8823.4, "Kr–C": 8957.8, "Molière": 8554.3}, {"distance_Å": 0.125, "r²SCAN": 6090.0, "LDA": 6086.5, "PBE0": 6089.8, "ωB97M-V": 6091.3, "Hartree–Fock": 6091.5, "MP2": 6090.7, "CCSD(T)": 6090.3, "ZBL": 6140.8, "Kr–C": 6231.5, "Molière": 5962.2}, {"distance_Å": 0.15, "r²SCAN": 4421.3, "LDA": 4418.0, "PBE0": 4421.2, "ωB97M-V": 4422.5, "Hartree–Fock": 4422.4, "MP2": 4421.9, "CCSD(T)": 4421.5, "ZBL": 4485.7, "Kr–C": 4557.4, "Molière": 4366.8}, {"distance_Å": 0.2, "r²SCAN": 2516.2, "LDA": 2513.9, "PBE0": 2516.3, "ωB97M-V": 2517.2, "Hartree–Fock": 2516.2, "MP2": 2516.4, "CCSD(T)": 2515.8, "ZBL": 2628.0, "Kr–C": 2690.0, "Molière": 2589.0}, {"distance_Å": 0.25, "r²SCAN": 1547.8, "LDA": 1545.8, "PBE0": 1548.0, "ωB97M-V": 1548.7, "Hartree–Fock": 1547.4, "MP2": 1547.8, "CCSD(T)": 1547.3, "ZBL": 1669.4, "Kr–C": 1729.5, "Molière": 1681.6}, {"distance_Å": 0.3, "r²SCAN": 1018.1, "LDA": 1016.0, "PBE0": 1018.3, "ωB97M-V": 1019.1, "Hartree–Fock": 1018.0, "MP2": 1018.3, "CCSD(T)": 1017.9, "ZBL": 1119.1, "Kr–C": 1175.5, "Molière": 1162.7}, {"distance_Å": 0.35, "r²SCAN": 708.7, "LDA": 706.4, "PBE0": 709.0, "ωB97M-V": 709.9, "Hartree–Fock": 709.4, "MP2": 709.3, "CCSD(T)": 709.0, "ZBL": 780.4, "Kr–C": 830.6, "Molière": 841.2}, {"distance_Å": 0.4, "r²SCAN": 514.4, "LDA": 511.9, "PBE0": 514.9, "ωB97M-V": 515.7, "Hartree–Fock": 516.3, "MP2": 515.5, "CCSD(T)": 515.4, "ZBL": 561.1, "Kr–C": 604.3, "Molière": 629.4}, {"distance_Å": 0.45, "r²SCAN": 382.0, "LDA": 379.5, "PBE0": 382.6, "ωB97M-V": 383.4, "Hartree–Fock": 385.1, "MP2": 383.4, "CCSD(T)": 383.6, "ZBL": 413.6, "Kr–C": 449.7, "Molière": 483.0}, {"distance_Å": 0.5, "r²SCAN": 286.0, "LDA": 283.5, "PBE0": 286.7, "ωB97M-V": 287.3, "Hartree–Fock": 289.5, "MP2": 287.2, "CCSD(T)": 287.6, "ZBL": 311.2, "Kr–C": 341.0, "Molière": 377.9}, {"distance_Å": 0.6, "r²SCAN": 162.3, "LDA": 160.3, "PBE0": 162.8, "ωB97M-V": 163.2, "Hartree–Fock": 164.8, "MP2": 163.0, "CCSD(T)": 163.4, "ZBL": 185.1, "Kr–C": 205.0, "Molière": 241.3}, {"distance_Å": 0.7, "r²SCAN": 95.43, "LDA": 94.01, "PBE0": 95.96, "ωB97M-V": 96.28, "Hartree–Fock": 96.88, "MP2": 95.8, "CCSD(T)": 96.24, "ZBL": 115.8, "Kr–C": 129.1, "Molière": 160.0}, {"distance_Å": 0.8, "r²SCAN": 58.99, "LDA": 58.07, "PBE0": 59.51, "ωB97M-V": 59.97, "Hartree–Fock": 60.31, "MP2": 59.34, "CCSD(T)": 59.78, "ZBL": 75.26, "Kr–C": 84.38, "Molière": 108.9}, {"distance_Å": 0.9, "r²SCAN": 38.31, "LDA": 37.59, "PBE0": 38.83, "ωB97M-V": 39.29, "Hartree–Fock": 39.62, "MP2": 38.7, "CCSD(T)": 39.15, "ZBL": 50.38, "Kr–C": 56.78, "Molière": 75.46}, {"distance_Å": 1.0, "r²SCAN": 25.73, "LDA": 25.15, "PBE0": 26.25, "ωB97M-V": 26.71, "Hartree–Fock": 27.08, "MP2": 26.16, "CCSD(T)": 26.63, "ZBL": 34.52, "Kr–C": 39.11, "Molière": 53.0}, {"distance_Å": 1.1, "r²SCAN": 17.54, "LDA": 17.05, "PBE0": 18.04, "ωB97M-V": 18.52, "Hartree–Fock": 18.92, "MP2": 17.99, "CCSD(T)": 18.48, "ZBL": 24.11, "Kr–C": 27.46, "Molière": 37.63}, {"distance_Å": 1.2, "r²SCAN": 11.91, "LDA": 11.49, "PBE0": 12.39, "ωB97M-V": 12.9, "Hartree–Fock": 13.31, "MP2": 12.38, "CCSD(T)": 12.88, "ZBL": 17.12, "Kr–C": 19.57, "Molière": 26.94}, {"distance_Å": 1.3, "r²SCAN": 7.935, "LDA": 7.586, "PBE0": 8.4, "ωB97M-V": 8.937, "Hartree–Fock": 9.305, "MP2": 8.438, "CCSD(T)": 8.925, "ZBL": 12.33, "Kr–C": 14.13, "Molière": 19.43}, {"distance_Å": 1.4, "r²SCAN": 5.114, "LDA": 4.831, "PBE0": 5.563, "ωB97M-V": 6.124, "Hartree–Fock": 6.41, "MP2": 5.658, "CCSD(T)": 6.113, "ZBL": 8.996, "Kr–C": 10.3, "Molière": 14.09}, {"distance_Å": 1.5, "r²SCAN": 3.133, "LDA": 2.912, "PBE0": 3.568, "ωB97M-V": 4.151, "Hartree–Fock": 4.333, "MP2": 3.716, "CCSD(T)": 4.132, "ZBL": 6.64, "Kr–C": 7.575, "Molière": 10.28}, {"distance_Å": 1.6, "r²SCAN": 1.774, "LDA": 1.61, "PBE0": 2.198, "ωB97M-V": 2.799, "Hartree–Fock": 2.878, "MP2": 2.388, "CCSD(T)": 2.768, "ZBL": 4.954, "Kr–C": 5.608, "Molière": 7.527}, {"distance_Å": 1.8, "r²SCAN": 0.319, "LDA": 0.088, "PBE0": 0.714, "ωB97M-V": 1.069, "Hartree–Fock": 1.272, "MP2": 0.976, "CCSD(T)": 1.039, "ZBL": 2.841, "Kr–C": 3.125, "Molière": 4.084}, {"distance_Å": 2.0, "r²SCAN": -0.51, "LDA": -0.804, "PBE0": -0.268, "ωB97M-V": 0.089, "Hartree–Fock": 0.346, "MP2": 0.264, "CCSD(T)": 0.059, "ZBL": 1.687, "Kr–C": 1.77, "Molière": 2.243}, {"distance_Å": 2.2, "r²SCAN": -0.863, "LDA": -1.128, "PBE0": -0.66, "ωB97M-V": -0.312, "Hartree–Fock": -0.066, "MP2": -0.111, "CCSD(T)": -0.336, "ZBL": 1.033, "Kr–C": 1.015, "Molière": 1.245}], "closest_approach": {"about": "The turning point of a head-on collision with that energy in the centre-of-mass frame, by interpolating each method's energies.", "values": [{"energy_eV": 1, "distance_Å": {"r²SCAN": 1.689, "LDA": 1.666, "PBE0": 1.753, "ωB97M-V": 1.811, "Hartree–Fock": 1.847, "MP2": 1.795, "CCSD(T)": 1.806, "ZBL": 2.214, "Kr–C": 2.206, "Molière": 2.275}, "formulas'_errors_in_%_of_r²SCAN's_distance": {"ZBL": 31.0, "Kr–C": 30.6, "Molière": 34.7}, "of_the_methods_but_Hartree–Fock": {"spread_in_%_of_r²SCAN's_distance": 8.6, "against_ZBL": "all stop the atoms closer together"}}, {"energy_eV": 3, "distance_Å": {"r²SCAN": 1.508, "LDA": 1.494, "PBE0": 1.537, "ωB97M-V": 1.583, "Hartree–Fock": 1.59, "MP2": 1.549, "CCSD(T)": 1.581, "ZBL": 1.78, "Kr–C": 1.814, "Molière": 1.903}, "formulas'_errors_in_%_of_r²SCAN's_distance": {"ZBL": 18.0, "Kr–C": 20.3, "Molière": 26.1}, "of_the_methods_but_Hartree–Fock": {"spread_in_%_of_r²SCAN's_distance": 5.9, "against_ZBL": "all stop the atoms closer together"}}, {"energy_eV": 10, "distance_Å": {"r²SCAN": 1.244, "LDA": 1.234, "PBE0": 1.256, "ωB97M-V": 1.27, "Hartree–Fock": 1.28, "MP2": 1.256, "CCSD(T)": 1.269, "ZBL": 1.366, "Kr–C": 1.41, "Molière": 1.509}, "formulas'_errors_in_%_of_r²SCAN's_distance": {"ZBL": 9.8, "Kr–C": 13.3, "Molière": 21.3}, "of_the_methods_but_Hartree–Fock": {"spread_in_%_of_r²SCAN's_distance": 2.8, "against_ZBL": "all stop the atoms closer together"}}, {"energy_eV": 30, "distance_Å": {"r²SCAN": 0.961, "LDA": 0.955, "PBE0": 0.965, "ωB97M-V": 0.969, "Hartree–Fock": 0.972, "MP2": 0.964, "CCSD(T)": 0.968, "ZBL": 1.039, "Kr–C": 1.075, "Molière": 1.168}, "formulas'_errors_in_%_of_r²SCAN's_distance": {"ZBL": 8.1, "Kr–C": 11.8, "Molière": 21.5}, "of_the_methods_but_Hartree–Fock": {"spread_in_%_of_r²SCAN's_distance": 1.4, "against_ZBL": "all stop the atoms closer together"}}, {"energy_eV": 100, "distance_Å": {"r²SCAN": 0.691, "LDA": 0.688, "PBE0": 0.692, "ωB97M-V": 0.692, "Hartree–Fock": 0.694, "MP2": 0.692, "CCSD(T)": 0.692, "ZBL": 0.733, "Kr–C": 0.759, "Molière": 0.823}, "formulas'_errors_in_%_of_r²SCAN's_distance": {"ZBL": 6.1, "Kr–C": 9.9, "Molière": 19.1}, "of_the_methods_but_Hartree–Fock": {"spread_in_%_of_r²SCAN's_distance": 0.7, "against_ZBL": "all stop the atoms closer together"}}, {"energy_eV": 300, "distance_Å": {"r²SCAN": 0.4917, "LDA": 0.4903, "PBE0": 0.4921, "ωB97M-V": 0.4925, "Hartree–Fock": 0.4938, "MP2": 0.4924, "CCSD(T)": 0.4927, "ZBL": 0.507, "Kr–C": 0.524, "Molière": 0.55}, "formulas'_errors_in_%_of_r²SCAN's_distance": {"ZBL": 3.0, "Kr–C": 6.6, "Molière": 11.9}, "of_the_methods_but_Hartree–Fock": {"spread_in_%_of_r²SCAN's_distance": 0.5, "against_ZBL": "all stop the atoms closer together"}}, {"energy_eV": 1000, "distance_Å": {"r²SCAN": 0.3023, "LDA": 0.3021, "PBE0": 0.3023, "ωB97M-V": 0.3025, "Hartree–Fock": 0.3023, "MP2": 0.3024, "CCSD(T)": 0.3023, "ZBL": 0.3151, "Kr–C": 0.3227, "Molière": 0.3225}, "formulas'_errors_in_%_of_r²SCAN's_distance": {"ZBL": 4.2, "Kr–C": 6.7, "Molière": 6.7}, "of_the_methods_but_Hartree–Fock": {"spread_in_%_of_r²SCAN's_distance": 0.1, "against_ZBL": "all stop the atoms closer together"}}, {"energy_eV": 3000, "distance_Å": {"r²SCAN": 0.1835, "LDA": 0.1834, "PBE0": 0.1835, "ωB97M-V": 0.1835, "Hartree–Fock": 0.1835, "MP2": 0.1835, "CCSD(T)": 0.1834, "ZBL": 0.1867, "Kr–C": 0.1888, "Molière": 0.1848}, "formulas'_errors_in_%_of_r²SCAN's_distance": {"ZBL": 1.8, "Kr–C": 2.9, "Molière": 0.7}, "of_the_methods_but_Hartree–Fock": {"spread_in_%_of_r²SCAN's_distance": 0.1, "against_ZBL": "all stop the atoms closer together"}}]}, "momentum_transfer_cross_section": {"about": "The classical scattering integral of 1 − cos θ over the impact area, at that energy in the centre-of-mass frame, by our own quadrature. A calculated curve counts only where it's positive, so the pair's attraction is left out. The nuclear stopping is the energy that the moving atom loses to one at rest, integrated over the impact area, and so is that area times half its loss in a head-on collision. It's for the elements' mean masses, and leaves out electronic stopping.", "values": [{"energy_eV": 100, "area_Å²": {"r²SCAN": 1.86, "LDA": 1.85, "PBE0": 1.87, "ωB97M-V": 1.88, "Hartree–Fock": 1.88, "MP2": 1.87, "CCSD(T)": 1.87, "ZBL": 2.13, "Kr–C": 2.28, "Molière": 2.71}, "formulas'_errors_in_%_of_r²SCAN's_area": {"ZBL": 14.1, "Kr–C": 22.4, "Molière": 45.1}, "nuclear_stopping": {"Be on Ga": {"energy_in_the_laboratory_eV": 113, "eV_Å²": {"r²SCAN": 42.7, "ZBL": 48.7}}, "Ga on Be": {"energy_in_the_laboratory_eV": 874, "eV_Å²": {"r²SCAN": 330.0, "ZBL": 376.0}}}}, {"energy_eV": 300, "area_Å²": {"r²SCAN": 0.979, "LDA": 0.973, "PBE0": 0.981, "ωB97M-V": 0.981, "Hartree–Fock": 0.986, "MP2": 0.981, "CCSD(T)": 0.982, "ZBL": 1.06, "Kr–C": 1.14, "Molière": 1.3}, "formulas'_errors_in_%_of_r²SCAN's_area": {"ZBL": 8.6, "Kr–C": 16.4, "Molière": 33.2}, "nuclear_stopping": {"Be on Ga": {"energy_in_the_laboratory_eV": 339, "eV_Å²": {"r²SCAN": 67.3, "ZBL": 73.0}}, "Ga on Be": {"energy_in_the_laboratory_eV": 2621, "eV_Å²": {"r²SCAN": 520.0, "ZBL": 565.0}}}}, {"energy_eV": 1000, "area_Å²": {"r²SCAN": 0.41, "LDA": 0.408, "PBE0": 0.41, "ωB97M-V": 0.41, "Hartree–Fock": 0.411, "MP2": 0.41, "CCSD(T)": 0.41, "ZBL": 0.44, "Kr–C": 0.467, "Molière": 0.489}, "formulas'_errors_in_%_of_r²SCAN's_area": {"ZBL": 7.3, "Kr–C": 13.9, "Molière": 19.2}, "nuclear_stopping": {"Be on Ga": {"energy_in_the_laboratory_eV": 1129, "eV_Å²": {"r²SCAN": 93.8, "ZBL": 101.0}}, "Ga on Be": {"energy_in_the_laboratory_eV": 8737, "eV_Å²": {"r²SCAN": 726.0, "ZBL": 779.0}}}}, {"energy_eV": 3000, "area_Å²": {"r²SCAN": 0.16, "LDA": 0.16, "PBE0": 0.16, "ωB97M-V": 0.16, "Hartree–Fock": 0.16, "MP2": 0.16, "CCSD(T)": 0.16, "ZBL": 0.17, "Kr–C": 0.176, "Molière": 0.173}, "formulas'_errors_in_%_of_r²SCAN's_area": {"ZBL": 6.3, "Kr–C": 10.2, "Molière": 8.1}, "nuclear_stopping": {"Be on Ga": {"energy_in_the_laboratory_eV": 3388, "eV_Å²": {"r²SCAN": 110.0, "ZBL": 117.0}}, "Ga on Be": {"energy_in_the_laboratory_eV": 26210, "eV_Å²": {"r²SCAN": 850.0, "ZBL": 903.0}}}}]}, "electronic_states": {"about": "In r²SCAN. The screening is the energy as a share of the bare nuclei's repulsion. The spin is the excess of electrons with one spin over those with the other, or 2S. Where S² is well over S(S + 1), the determinant mixes several spin states, and its spin needn't be the true ground state's. Other methods' spins are given where their lowest configuration's differs. A dipole is positive if the second atom's end is. The next configuration's energy is over the lowest's, and is given only where one that was run lies within 1 eV. It has to differ in its numbers of σ, π, δ or φ electrons, or of doubly filled orbitals.", "values": [{"distance_Å": 0.1, "screening": 0.49, "electrons": "16 σ, 15 π, 4 δ", "spin": 1, "S²": 0.76, "highest_filled_level_eV": -7.09, "dipole_D": -0.85, "starts_tried": 5}, {"distance_Å": 0.125, "screening": 0.426, "electrons": "16 σ, 15 π, 4 δ", "spin": 1, "S²": 0.76, "highest_filled_level_eV": -6.95, "dipole_D": -0.61, "starts_tried": 6}, {"distance_Å": 0.15, "screening": 0.371, "electrons": "16 σ, 15 π, 4 δ", "spin": 1, "S²": 0.76, "highest_filled_level_eV": -6.74, "dipole_D": -0.49, "starts_tried": 6}, {"distance_Å": 0.2, "screening": 0.282, "electrons": "16 σ, 15 π, 4 δ", "spin": 1, "S²": 0.76, "highest_filled_level_eV": -6.44, "dipole_D": -0.58, "starts_tried": 6}, {"distance_Å": 0.25, "screening": 0.217, "electrons": "16 σ, 15 π, 4 δ", "spin": 1, "S²": 0.76, "highest_filled_level_eV": -6.35, "dipole_D": -0.84, "starts_tried": 6}, {"distance_Å": 0.3, "screening": 0.171, "electrons": "16 σ, 15 π, 4 δ", "spin": 1, "S²": 0.76, "highest_filled_level_eV": -6.34, "dipole_D": -1.11, "starts_tried": 6}, {"distance_Å": 0.35, "screening": 0.139, "electrons": "16 σ, 15 π, 4 δ", "spin": 1, "S²": 0.76, "highest_filled_level_eV": -6.33, "dipole_D": -1.38, "starts_tried": 6}, {"distance_Å": 0.4, "screening": 0.115, "electrons": "16 σ, 15 π, 4 δ", "spin": 1, "S²": 0.76, "highest_filled_level_eV": -6.24, "dipole_D": -1.7, "starts_tried": 6}, {"distance_Å": 0.45, "screening": 0.0963, "electrons": "16 σ, 15 π, 4 δ", "spin": 1, "S²": 0.76, "highest_filled_level_eV": -6.09, "dipole_D": -2.0, "starts_tried": 6}, {"distance_Å": 0.5, "screening": 0.0801, "electrons": "16 σ, 15 π, 4 δ", "spin": 1, "S²": 0.76, "highest_filled_level_eV": -5.88, "dipole_D": -2.06, "starts_tried": 7}, {"distance_Å": 0.6, "screening": 0.0545, "electrons": "16 σ, 15 π, 4 δ", "spin": 1, "S²": 0.76, "highest_filled_level_eV": -5.48, "dipole_D": -1.29, "spin_in_other_methods": {"Hartree–Fock": 3}, "next_configuration_eV": 0.6, "starts_tried": 9}, {"distance_Å": 0.7, "screening": 0.0374, "electrons": "17 σ, 14 π, 4 δ", "spin": 3, "S²": 3.75, "highest_filled_level_eV": -5.36, "dipole_D": 0.36, "spin_in_other_methods": {"LDA": 1, "ωB97M-V": 1}, "next_configuration_eV": 0.09, "starts_tried": 10}, {"distance_Å": 0.8, "screening": 0.0264, "electrons": "17 σ, 14 π, 4 δ", "spin": 3, "S²": 3.75, "highest_filled_level_eV": -5.46, "dipole_D": 0.44, "spin_in_other_methods": {"LDA": 1}, "next_configuration_eV": 0.32, "starts_tried": 10}, {"distance_Å": 0.9, "screening": 0.0193, "electrons": "17 σ, 14 π, 4 δ", "spin": 3, "S²": 3.75, "highest_filled_level_eV": -5.46, "dipole_D": 0.55, "next_configuration_eV": 0.47, "starts_tried": 10}, {"distance_Å": 1.0, "screening": 0.0144, "electrons": "17 σ, 14 π, 4 δ", "spin": 3, "S²": 3.75, "highest_filled_level_eV": -5.43, "dipole_D": 0.62, "next_configuration_eV": 0.65, "starts_tried": 10}, {"distance_Å": 1.1, "screening": 0.0108, "electrons": "17 σ, 14 π, 4 δ", "spin": 3, "S²": 3.75, "highest_filled_level_eV": -5.43, "dipole_D": 0.61, "next_configuration_eV": 0.87, "starts_tried": 10}, {"distance_Å": 1.2, "screening": 0.008, "electrons": "17 σ, 14 π, 4 δ", "spin": 3, "S²": 3.75, "highest_filled_level_eV": -5.46, "dipole_D": 0.48, "starts_tried": 12}, {"distance_Å": 1.3, "screening": 0.00578, "electrons": "17 σ, 14 π, 4 δ", "spin": 3, "S²": 3.75, "highest_filled_level_eV": -5.53, "dipole_D": 0.29, "starts_tried": 12}, {"distance_Å": 1.4, "screening": 0.00401, "electrons": "17 σ, 14 π, 4 δ", "spin": 3, "S²": 3.76, "highest_filled_level_eV": -5.36, "dipole_D": 0.08, "starts_tried": 12}, {"distance_Å": 1.5, "screening": 0.00263, "electrons": "17 σ, 14 π, 4 δ", "spin": 3, "S²": 3.76, "highest_filled_level_eV": -5.13, "dipole_D": -0.09, "starts_tried": 12}, {"distance_Å": 1.6, "screening": 0.00159, "electrons": "17 σ, 14 π, 4 δ", "spin": 3, "S²": 3.76, "highest_filled_level_eV": -4.94, "dipole_D": -0.21, "next_configuration_eV": 0.79, "starts_tried": 12}, {"distance_Å": 1.8, "screening": 0.000322, "electrons": "17 σ, 14 π, 4 δ", "spin": 3, "S²": 3.76, "highest_filled_level_eV": -4.63, "dipole_D": -0.32, "spin_in_other_methods": {"LDA": 1, "PBE0": 1, "ωB97M-V": 1, "CCSD(T)": 1}, "next_configuration_eV": 0.12, "starts_tried": 14}, {"distance_Å": 2.0, "screening": -0.000572, "electrons": "18 σ, 13 π, 4 δ", "spin": 1, "S²": 1.02, "highest_filled_level_eV": -4.31, "dipole_D": -0.29, "next_configuration_eV": 0.38, "starts_tried": 13}, {"distance_Å": 2.2, "screening": -0.00106, "electrons": "18 σ, 13 π, 4 δ", "spin": 1, "S²": 0.97, "highest_filled_level_eV": -4.05, "dipole_D": -0.19, "next_configuration_eV": 0.51, "starts_tried": 12}]}, "convergence_with_the_basis": [{"distance_Å": 0.2, "r²SCAN_eV": {"double_zeta": 2525.1, "triple_zeta": 2516.2, "quadruple_zeta": 2515.5}, "triple_over_quadruple_in_%": 0.0}, {"distance_Å": 0.5, "r²SCAN_eV": {"double_zeta": 287.9, "triple_zeta": 286.0, "quadruple_zeta": 285.9}, "triple_over_quadruple_in_%": 0.0}, {"distance_Å": 1.0, "r²SCAN_eV": {"double_zeta": 25.97, "triple_zeta": 25.73, "quadruple_zeta": 25.65}, "triple_over_quadruple_in_%": 0.3}, {"distance_Å": 1.5, "r²SCAN_eV": {"double_zeta": 3.18, "triple_zeta": 3.133, "quadruple_zeta": 3.119}, "triple_over_quadruple_in_%": 0.5}], "against_VASP": {"about": "How close VASP's PAW files can come. These are other runs than those above: r²SCAN without spin and with Fermi smearing of 0.3 eV, for the pair and its atoms, so that both codes treat spin and occupations alike. The values are free energies. VASP had its PBE-made files, a cubic box of 11 Å and the stated cutoff. Its error is against PySCF with all electrons, and includes those of its frozen cores, its overlapping spheres, its cutoff and its box, and that of PySCF's basis. The box's reached 3.5% in tests with Cs, at 3 eV. VASP's error is given as a percentage only where the all-electron repulsion is over 3 eV. A null is a run that didn't converge or finish, as VASP's may not where its spheres overlap far.", "values": [{"distance_Å": 0.6, "all_electrons_eV": 162.4, "VASP_eV": {"Be and Ga at 400 eV": 74.92, "Be_sv and Ga_d at 400 eV": 229.9, "Be_sv_GW and Ga_sv_GW at 900 eV": 239.0}, "error_in_%": {"Be and Ga at 400 eV": -53.9, "Be_sv and Ga_d at 400 eV": 41.6, "Be_sv_GW and Ga_sv_GW at 900 eV": 47.2}}, {"distance_Å": 0.7, "all_electrons_eV": 95.57, "VASP_eV": {"Be and Ga at 400 eV": 55.48, "Be_sv and Ga_d at 400 eV": 130.0, "Be_sv_GW and Ga_sv_GW at 900 eV": 129.5}, "error_in_%": {"Be and Ga at 400 eV": -41.9, "Be_sv and Ga_d at 400 eV": 36.0, "Be_sv_GW and Ga_sv_GW at 900 eV": 35.5}}, {"distance_Å": 0.8, "all_electrons_eV": 59.33, "VASP_eV": {"Be and Ga at 400 eV": 41.47, "Be_sv and Ga_d at 400 eV": 73.64, "Be_sv_GW and Ga_sv_GW at 900 eV": 73.85}, "error_in_%": {"Be and Ga at 400 eV": -30.1, "Be_sv and Ga_d at 400 eV": 24.1, "Be_sv_GW and Ga_sv_GW at 900 eV": 24.5}}, {"distance_Å": 0.9, "all_electrons_eV": 38.79, "VASP_eV": {"Be and Ga at 400 eV": 31.09, "Be_sv and Ga_d at 400 eV": 42.52, "Be_sv_GW and Ga_sv_GW at 900 eV": 44.28}, "error_in_%": {"Be and Ga at 400 eV": -19.8, "Be_sv and Ga_d at 400 eV": 9.6, "Be_sv_GW and Ga_sv_GW at 900 eV": 14.2}}, {"distance_Å": 1.0, "all_electrons_eV": 26.36, "VASP_eV": {"Be and Ga at 400 eV": 23.25, "Be_sv and Ga_d at 400 eV": 26.28, "Be_sv_GW and Ga_sv_GW at 900 eV": 28.05}, "error_in_%": {"Be and Ga at 400 eV": -11.8, "Be_sv and Ga_d at 400 eV": -0.3, "Be_sv_GW and Ga_sv_GW at 900 eV": 6.4}}, {"distance_Å": 1.1, "all_electrons_eV": 18.33, "VASP_eV": {"Be and Ga at 400 eV": 17.25, "Be_sv and Ga_d at 400 eV": 17.83, "Be_sv_GW and Ga_sv_GW at 900 eV": 18.85}, "error_in_%": {"Be and Ga at 400 eV": -5.9, "Be_sv and Ga_d at 400 eV": -2.7, "Be_sv_GW and Ga_sv_GW at 900 eV": 2.8}}, {"distance_Å": 1.2, "all_electrons_eV": 12.85, "VASP_eV": {"Be and Ga at 400 eV": 12.63, "Be_sv and Ga_d at 400 eV": 12.84, "Be_sv_GW and Ga_sv_GW at 900 eV": 13.08}, "error_in_%": {"Be and Ga at 400 eV": -1.6, "Be_sv and Ga_d at 400 eV": -0.1, "Be_sv_GW and Ga_sv_GW at 900 eV": 1.8}}, {"distance_Å": 1.3, "all_electrons_eV": 8.945, "VASP_eV": {"Be and Ga at 400 eV": 9.067, "Be_sv and Ga_d at 400 eV": 9.263, "Be_sv_GW and Ga_sv_GW at 900 eV": 9.054}, "error_in_%": {"Be and Ga at 400 eV": 1.4, "Be_sv and Ga_d at 400 eV": 3.5, "Be_sv_GW and Ga_sv_GW at 900 eV": 1.2}}, {"distance_Å": 1.4, "all_electrons_eV": 6.098, "VASP_eV": {"Be and Ga at 400 eV": 6.307, "Be_sv and Ga_d at 400 eV": 6.421, "Be_sv_GW and Ga_sv_GW at 900 eV": 6.143}, "error_in_%": {"Be and Ga at 400 eV": 3.4, "Be_sv and Ga_d at 400 eV": 5.3, "Be_sv_GW and Ga_sv_GW at 900 eV": 0.7}}, {"distance_Å": 1.5, "all_electrons_eV": 3.998, "VASP_eV": {"Be and Ga at 400 eV": 4.196, "Be_sv and Ga_d at 400 eV": 4.186, "Be_sv_GW and Ga_sv_GW at 900 eV": 4.016}, "error_in_%": {"Be and Ga at 400 eV": 5.0, "Be_sv and Ga_d at 400 eV": 4.7, "Be_sv_GW and Ga_sv_GW at 900 eV": 0.5}}, {"distance_Å": 1.6, "all_electrons_eV": 2.447, "VASP_eV": {"Be and Ga at 400 eV": 2.608, "Be_sv and Ga_d at 400 eV": 2.534, "Be_sv_GW and Ga_sv_GW at 900 eV": 2.455}}, {"distance_Å": 1.8, "all_electrons_eV": 0.494, "VASP_eV": {"Be and Ga at 400 eV": 0.585, "Be_sv and Ga_d at 400 eV": 0.515, "Be_sv_GW and Ga_sv_GW at 900 eV": 0.501}}]}, "run_times": ["a free atom's levels in PySCF, in r²SCAN and then Hartree–Fock, to choose its frozen core, 2 runs (1 atoms): 2 to 3 s each on 16 vCPUs (AMD EPYC).", "all-electron runs of a free atom in PySCF: a search of its configurations in r²SCAN, and then LDA, PBE0, ωB97M-V, Hartree–Fock, MP2 and CCSD(T), 2 runs (1 atoms): 8 to 53 s each on 16 vCPUs (AMD EPYC).", "all-electron runs of the pair at each distance in PySCF: a search of its configurations in r²SCAN, and then LDA, PBE0, ωB97M-V, Hartree–Fock, MP2 and CCSD(T) (2 atoms): 3,938 s on 16 vCPUs (AMD EPYC).", "a search of the pair's configurations, in all-electron Hartree–Fock in PySCF (2 atoms): 195 s on 16 vCPUs (AMD EPYC).", "all-electron r²SCAN single points without spin in PySCF, of the pair and its atoms (2 atoms): 39 s on 16 vCPUs (Intel Xeon)."]}